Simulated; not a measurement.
{"series": "Competing phases: rutile TiO₂ with n times 1 Ge for Ti, in the lowest arrangement found, stress-free", "what_changes": "the share", "about": "These values are gathered from the members' own records, and the series may have further members that aren't given here. A pair of members is compared in the methods that have both. The methods disagree on it if two put it in opposite orders, each by more than any stated margin, and it's otherwise too close to tell if one is within that margin. Signs are counted likewise. A percentage is null where the mean size is within the margin. Agreement between methods doesn't show that they're right.", "quantities": [{"quantity": "the anatase phase's energy over the rutile one's, in meV per formula unit", "methods_and_checks": [{"for": ["n = 0"], "about": "DFT in VASP at 0 K, in small ordered cells, from structures that the learned potential PET-MAD proposed. Each functional has its own relaxations, but for HSE06, which is on the r²SCAN+rVV10 structures. Of the checks against measurements that bear on such cells, r²SCAN+rVV10 passed none and missed 1, as the members' records say. Every method here puts undoped anatase, brookite and α-PbO₂-type TiO₂ below rutile, though all three are measured to lie above it."}, {"for": ["n = 1 in 16 formula units, Ti₁₅GeO₃₂", "n = 1 in 8 formula units, Ti₇GeO₁₆"], "about": "DFT in VASP at 0 K, in small ordered cells, from structures that the learned potential PET-MAD proposed. Each functional has its own relaxations, but for HSE06, which is on the r²SCAN+rVV10 structures. Of the checks against measurements that bear on such cells, r²SCAN+rVV10 passed none and missed 1, as the members' records say. A doped cell is one arrangement in one shape of cell, either of which can decide the sign of a change. Every method here puts undoped anatase, brookite and α-PbO₂-type TiO₂ below rutile, though all three are measured to lie above it."}], "members": [{"member": "n = 0", "r²SCAN+rVV10": -4.3, "PBEsol": -62.8, "LDA": -34.6, "HSE06": -91.3}, {"member": "n = 1 in 16 formula units, Ti₁₅GeO₃₂", "r²SCAN+rVV10": 9.5, "PBEsol": -50.0, "LDA": -21.3, "HSE06": -77.8}, {"member": "n = 1 in 8 formula units, Ti₇GeO₁₆", "r²SCAN+rVV10": 19.4, "PBEsol": -41.1, "LDA": -12.0, "HSE06": -66.9}], "agreement": {"margin": 1.5, "all methods": {"on_each_member's_sign": {"agree": 1, "disagree": 2}, "on_each_pair's_order": {"agree": 3, "disagree": 0}}, "PBEsol against r²SCAN+rVV10": {"on_each_member's_sign": {"agree": 1, "disagree": 2}, "on_each_pair's_order": {"agree": 3, "disagree": 0}, "mean_difference": -59.5, "mean_absolute_difference_as_percent_of_the_mean_size": 537.7, "mean_absolute_difference_in_changes_between_members_as_percent_of_their_mean_size": 8.4}, "LDA against r²SCAN+rVV10": {"on_each_member's_sign": {"agree": 1, "disagree": 2}, "on_each_pair's_order": {"agree": 3, "disagree": 0}, "mean_difference": -30.8, "mean_absolute_difference_as_percent_of_the_mean_size": 278.6, "mean_absolute_difference_in_changes_between_members_as_percent_of_their_mean_size": 4.6}, "HSE06 against r²SCAN+rVV10": {"on_each_member's_sign": {"agree": 1, "disagree": 2}, "on_each_pair's_order": {"agree": 3, "disagree": 0}, "mean_difference": -86.9, "mean_absolute_difference_as_percent_of_the_mean_size": 784.9, "mean_absolute_difference_in_changes_between_members_as_percent_of_their_mean_size": 4.2}}}, {"quantity": "the brookite phase's energy over the rutile one's, in meV per formula unit", "methods_and_checks": [{"for": ["n = 0"], "about": "DFT in VASP at 0 K, in small ordered cells, from structures that the learned potential PET-MAD proposed. Each functional has its own relaxations, but for HSE06, which is on the r²SCAN+rVV10 structures. Of the checks against measurements that bear on such cells, r²SCAN+rVV10 passed none and missed 1, as the members' records say. Every method here puts undoped anatase, brookite and α-PbO₂-type TiO₂ below rutile, though all three are measured to lie above it."}, {"for": ["n = 1 in 16 formula units, Ti₁₅GeO₃₂", "n = 1 in 8 formula units, Ti₇GeO₁₆"], "about": "DFT in VASP at 0 K, in small ordered cells, from structures that the learned potential PET-MAD proposed. Each functional has its own relaxations, but for HSE06, which is on the r²SCAN+rVV10 structures. Of the checks against measurements that bear on such cells, r²SCAN+rVV10 passed none and missed 1, as the members' records say. A doped cell is one arrangement in one shape of cell, either of which can decide the sign of a change. Every method here puts undoped anatase, brookite and α-PbO₂-type TiO₂ below rutile, though all three are measured to lie above it."}], "members": [{"member": "n = 0", "r²SCAN+rVV10": -15.7, "PBEsol": -41.3, "LDA": -31.4, "HSE06": -40.8}, {"member": "n = 1 in 16 formula units, Ti₁₅GeO₃₂", "r²SCAN+rVV10": -5.1, "PBEsol": -30.5, "LDA": -20.8, "HSE06": -29.0}, {"member": "n = 1 in 8 formula units, Ti₇GeO₁₆", "r²SCAN+rVV10": -2.2, "PBEsol": -27.9, "LDA": -18.6, "HSE06": -25.8}], "agreement": {"margin": 1.5, "all methods": {"on_each_member's_sign": {"agree": 3, "disagree": 0}, "on_each_pair's_order": {"agree": 3, "disagree": 0}}, "PBEsol against r²SCAN+rVV10": {"on_each_member's_sign": {"agree": 3, "disagree": 0}, "on_each_pair's_order": {"agree": 3, "disagree": 0}, "mean_difference": -25.6, "mean_absolute_difference_as_percent_of_the_mean_size": 333.5, "mean_absolute_difference_in_changes_between_members_as_percent_of_their_mean_size": 2.2}, "LDA against r²SCAN+rVV10": {"on_each_member's_sign": {"agree": 3, "disagree": 0}, "on_each_pair's_order": {"agree": 3, "disagree": 0}, "mean_difference": -15.9, "mean_absolute_difference_as_percent_of_the_mean_size": 207.8, "mean_absolute_difference_in_changes_between_members_as_percent_of_their_mean_size": 5.2}, "HSE06 against r²SCAN+rVV10": {"on_each_member's_sign": {"agree": 3, "disagree": 0}, "on_each_pair's_order": {"agree": 3, "disagree": 0}, "mean_difference": -24.2, "mean_absolute_difference_as_percent_of_the_mean_size": 315.7, "mean_absolute_difference_in_changes_between_members_as_percent_of_their_mean_size": 11.1}}}, {"quantity": "the α-PbO₂-type phase's energy over the rutile one's, in meV per formula unit", "methods_and_checks": [{"for": ["n = 0"], "about": "DFT in VASP at 0 K, in small ordered cells, from structures that the learned potential PET-MAD proposed. Each functional has its own relaxations, but for HSE06, which is on the r²SCAN+rVV10 structures. Of the checks against measurements that bear on such cells, r²SCAN+rVV10 passed none and missed 1, as the members' records say. Every method here puts undoped anatase, brookite and α-PbO₂-type TiO₂ below rutile, though all three are measured to lie above it."}, {"for": ["n = 1 in 16 formula units, Ti₁₅GeO₃₂", "n = 1 in 8 formula units, Ti₇GeO₁₆"], "about": "DFT in VASP at 0 K, in small ordered cells, from structures that the learned potential PET-MAD proposed. Each functional has its own relaxations, but for HSE06, which is on the r²SCAN+rVV10 structures. Of the checks against measurements that bear on such cells, r²SCAN+rVV10 passed none and missed 1, as the members' records say. A doped cell is one arrangement in one shape of cell, either of which can decide the sign of a change. Every method here puts undoped anatase, brookite and α-PbO₂-type TiO₂ below rutile, though all three are measured to lie above it."}], "members": [{"member": "n = 0", "r²SCAN+rVV10": -26.6, "PBEsol": -22.4, "LDA": -28.5, "HSE06": -6.2}, {"member": "n = 1 in 16 formula units, Ti₁₅GeO₃₂", "r²SCAN+rVV10": -22.5, "PBEsol": -18.5, "LDA": -25.8, "HSE06": -1.5}, {"member": "n = 1 in 8 formula units, Ti₇GeO₁₆", "r²SCAN+rVV10": -26.7, "PBEsol": -23.4, "LDA": -31.9, "HSE06": -5.0}], "agreement": {"margin": 1.5, "all methods": {"on_each_member's_sign": {"agree": 2, "disagree": 0, "too_close_to_tell": 1}, "on_each_pair's_order": {"agree": 2, "disagree": 0, "too_close_to_tell": 1}}, "PBEsol against r²SCAN+rVV10": {"on_each_member's_sign": {"agree": 3, "disagree": 0}, "on_each_pair's_order": {"agree": 2, "disagree": 0, "too_close_to_tell": 1}, "mean_difference": 3.83, "mean_absolute_difference_as_percent_of_the_mean_size": 15.2, "mean_absolute_difference_in_changes_between_members_as_percent_of_their_mean_size": 21.4}, "LDA against r²SCAN+rVV10": {"on_each_member's_sign": {"agree": 3, "disagree": 0}, "on_each_pair's_order": {"agree": 2, "disagree": 0, "too_close_to_tell": 1}, "mean_difference": -3.47, "mean_absolute_difference_as_percent_of_the_mean_size": 13.7, "mean_absolute_difference_in_changes_between_members_as_percent_of_their_mean_size": 78.6}, "HSE06 against r²SCAN+rVV10": {"on_each_member's_sign": {"agree": 2, "disagree": 0, "too_close_to_tell": 1}, "on_each_pair's_order": {"agree": 2, "disagree": 0, "too_close_to_tell": 1}, "mean_difference": 21.0, "mean_absolute_difference_as_percent_of_the_mean_size": 83.2, "mean_absolute_difference_in_changes_between_members_as_percent_of_their_mean_size": 31.0}}}, {"quantity": "its energy over the compounds into which it could split, in meV per formula unit", "methods_and_checks": ["DFT in VASP at 0 K, in small ordered cells, from structures that the learned potential PET-MAD proposed. Each functional has its own relaxations, but for HSE06, which is on the r²SCAN+rVV10 structures. For such cells it has no check against measurements. A doped cell is one arrangement in one shape of cell, either of which can decide the sign of a change."], "members": [{"member": "n = 1 in 16 formula units, Ti₁₅GeO₃₂", "r²SCAN+rVV10": 11.7, "PBEsol": 9.6, "LDA": 11.3, "HSE06": 10.9}, {"member": "n = 1 in 8 formula units, Ti₇GeO₁₆", "r²SCAN+rVV10": 30.5, "PBEsol": 26.8, "LDA": 30.3, "HSE06": 30.7}], "agreement": {"margin": 1.5, "all methods": {"on_each_member's_sign": {"agree": 2, "disagree": 0}, "on_each_pair's_order": {"agree": 1, "disagree": 0}}, "PBEsol against r²SCAN+rVV10": {"on_each_member's_sign": {"agree": 2, "disagree": 0}, "on_each_pair's_order": {"agree": 1, "disagree": 0}, "mean_difference": -2.9, "mean_absolute_difference_as_percent_of_the_mean_size": 13.7, "mean_absolute_difference_in_changes_between_members_as_percent_of_their_mean_size": 8.5}, "LDA against r²SCAN+rVV10": {"on_each_member's_sign": {"agree": 2, "disagree": 0}, "on_each_pair's_order": {"agree": 1, "disagree": 0}, "mean_difference": -0.3, "mean_absolute_difference_as_percent_of_the_mean_size": 1.4, "mean_absolute_difference_in_changes_between_members_as_percent_of_their_mean_size": 1.1}, "HSE06 against r²SCAN+rVV10": {"on_each_member's_sign": {"agree": 2, "disagree": 0}, "on_each_pair's_order": {"agree": 1, "disagree": 0}, "mean_difference": -0.3, "mean_absolute_difference_as_percent_of_the_mean_size": 2.4, "mean_absolute_difference_in_changes_between_members_as_percent_of_their_mean_size": 5.3}}}]}